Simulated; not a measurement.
{"material": "amorphous Sc₀.₈Hf₀.₂O₁.₆ on 4H-SiC", "family": "amorphous insulators on GaN and silicon carbide", "design": {"channel": "4H-SiC", "host": "Sc", "guest": "Hf", "share": 0.2, "nitrogen": 0}, "what": "one periodic stack of amorphous Sc₀.₈Hf₀.₂O₁.₆ and 4H-SiC(0001), with two interfaces", "formula": "Hf8Sc32C120H24O76Si120", "method": "Quenched from the melt with the learned potential PET-MAD, and partly relaxed in r²SCAN with the channel's inner planes held. The barriers use this stack's line-up, HSE06 edges for the channel, and dielectric-dependent PBE0 edges for the vibrating glass. The channel is two mirrored halves, whose backs are capped with hydrogen and face each other across a gap.", "check_against_measurements": {"summary": "Barriers for holes were compared with 18 photoemission values from three groups, mostly of simple oxides on GaN. A change of insulator within one group's values was 0.63 eV off, against 1.03 eV for predicting no change, but among the metal oxides alone it was hardly better than predicting no change. Barriers for electrons failed the same check (1.6 eV off, no better than no change), and oxynitrides, the interface's own dipole and the other properties are unchecked.", "properties": {"barrier for holes": {"bar": "missed, with an error in a change of 0.63 eV, where 0.5 was allowed and predicting no change gives 1.03", "least_change_taken_as_resolved": "0.65 eV"}}, "failed": {"barrier for electrons": "an error in a change of 1.63 eV, against a bar of 0.50 and 1.60 for predicting no change"}}, "known_limit": "Against 12 measured cases on GaN and SiC, ten of this method's conduction edges were within about 0.8 eV, as often high as low. MgO's was about 3 eV too low, and that of an oxide of Al and Ti 1.5 eV too high. So a change in the barrier for electrons between insulators was no better than predicting none.", "caveats": ["By our own rule, a cell is partly crystallised if its cations' strongest Bragg peak is over half a perfect crystal's. Glassy ones have 0.15 to 0.4 of it, and some lie between.", "The hybrid's gaps of these glasses can miss those of real films by about 2 eV either way. Silica's is 9.9 eV against a measured 8.9 (Afanas'ev and Stesmans, 2000), and MgO's barriers on GaN are 2.3 eV for holes and 0.1 for electrons, against a measured 1.2 and 2.8 (Supardan and colleagues, 2019)."], "quench_ps": 13.8, "partly_crystallised": false, "strongest_bragg_peak_of_the_cations": 0.288, "barriers_ev": {"electrons": 0.534, "holes": 2.303}, "r2scan_gap_at_one_k_point_ev": 2.317, "largest_force_left_ev_angstrom": 0.094, "structure_from_learned_potential": {"lattice_angstrom": [[9.228, 5.328, 0.0], [-9.228, 5.328, 0.0], [0.0, 0.0, 45.583]], "sites_fractional": [["Si", 0.9966, 0.5047, 0.6019], ["Si", 0.1667, 0.8383, 0.6014], ["Si", 0.9994, 0.002, 0.6008], ["Si", 0.1663, 0.3381, 0.6013], ["Si", 0.3312, 0.6697, 0.6025], ["Si", 0.3334, 0.1736, 0.602], ["Si", 0.499, 0.504, 0.6022], ["Si", 0.6648, 0.8384, 0.6017], ["Si", 0.4985, 0.0027, 0.6018], ["Si", 0.6655, 0.3375, 0.6023], ["Si", 0.8321, 0.6703, 0.602], ["Si", 0.8309, 0.1699, 0.6002], ["C", 0.1648, 0.6698, 0.588], ["C", 0.3332, 0.0054, 0.5881], ["C", 0.1662, 0.1705, 0.5877], ["C", 0.333, 0.5034, 0.5879], ["C", 0.4979, 0.8361, 0.5879], ["C", 0.4997, 0.3379, 0.5881], ["C", 0.6657, 0.6706, 0.5883], ["C", 0.8325, 0.0032, 0.5874], ["C", 0.6645, 0.1695, 0.5877], ["C", 0.8313, 0.5035, 0.5878], ["C", 0.9989, 0.8353, 0.5876], ["C", 0.9988, 0.3377, 0.5878], ["Si", 0.1663, 0.6671, 0.5464], ["Si", 0.3334, 0.001, 0.5463], ["Si", 0.1669, 0.1674, 0.5461], ["Si", 0.3334, 0.5006, 0.5463], ["Si", 0.4995, 0.8336, 0.5463], ["Si", 0.5, 0.3341, 0.5464], ["Si", 0.6664, 0.6671, 0.5464], ["Si", 0.8331, 0.0004, 0.546], ["Si", 0.666, 0.167, 0.5461], ["Si", 0.833, 0.5007, 0.5463], ["Si", 0.9997, 0.8333, 0.5461], ["Si", 1.0, 0.3343, 0.5461], ["C", 0.1667, 0.5, 0.5323], ["C", 0.3333, 0.8333, 0.5323], ["C", 0.1667, 1.0, 0.5323], ["C", 0.3333, 0.3333, 0.5323], ["C", 0.5, 0.6667, 0.5323], ["C", 0.5, 0.1667, 0.5323], ["C", 0.6667, 0.5, 0.5323], ["C", 0.8333, 0.8333, 0.5323], ["C", 0.6667, 1.0, 0.5323], ["C", 0.8333, 0.3333, 0.5323], ["C", 0.0, 0.6667, 0.5323], ["C", 0.0, 0.1667, 0.5323], ["Si", 0.1667, 0.5, 0.4907], ["Si", 0.3333, 0.8333, 0.4907], ["Si", 0.1667, 1.0, 0.4907], ["Si", 0.3333, 0.3333, 0.4907], ["Si", 0.5, 0.6667, 0.4907], ["Si", 0.5, 0.1667, 0.4907], ["Si", 0.6667, 0.5, 0.4907], ["Si", 0.8333, 0.8333, 0.4907], ["Si", 0.6667, 1.0, 0.4907], ["Si", 0.8333, 0.3333, 0.4907], ["Si", 0.0, 0.6667, 0.4907], ["Si", 0.0, 0.1667, 0.4907], ["C", 0.1667, 0.6667, 0.4769], ["C", 0.3333, 0.0, 0.4769], ["C", 0.1667, 0.1667, 0.4769], ["C", 0.3333, 0.5, 0.4769], ["C", 0.5, 0.8333, 0.4769], ["C", 0.5, 0.3333, 0.4769], ["C", 0.6667, 0.6667, 0.4769], ["C", 0.8333, 0.0, 0.4769], ["C", 0.6667, 0.1667, 0.4769], ["C", 0.8333, 0.5, 0.4769], ["C", 0.0, 0.8333, 0.4769], ["C", 0.0, 0.3333, 0.4769], ["Si", 0.1667, 0.6667, 0.4355], ["Si", 0.3333, 0.0, 0.4355], ["Si", 0.1667, 0.1667, 0.4355], ["Si", 0.3333, 0.5, 0.4355], ["Si", 0.5, 0.8333, 0.4355], ["Si", 0.5, 0.3333, 0.4355], ["Si", 0.6667, 0.6667, 0.4355], ["Si", 0.8333, 0.0, 0.4355], ["Si", 0.6667, 0.1667, 0.4355], ["Si", 0.8333, 0.5, 0.4355], ["Si", 0.0, 0.8333, 0.4355], ["Si", 0.0, 0.3333, 0.4355], ["C", 1.0, 0.5, 0.4218], ["C", 0.1667, 0.8333, 0.4218], ["C", 0.0, 0.0, 0.4218], ["C", 0.1667, 0.3333, 0.4218], ["C", 0.3333, 0.6667, 0.4218], ["C", 0.3333, 0.1667, 0.4218], ["C", 0.5, 0.5, 0.4218], ["C", 0.6667, 0.8333, 0.4218], ["C", 0.5, 1.0, 0.4218], ["C", 0.6667, 0.3333, 0.4218], ["C", 0.8333, 0.6667, 0.4218], ["C", 0.8333, 0.1667, 0.4218], ["Si", 1.0, 0.5, 0.3802], ["Si", 0.1667, 0.8333, 0.3802], ["Si", 0.0, 0.0, 0.3802], ["Si", 0.1667, 0.3333, 0.3802], ["Si", 0.3333, 0.6667, 0.3802], ["Si", 0.3333, 0.1667, 0.3802], ["Si", 0.5, 0.5, 0.3802], ["Si", 0.6667, 0.8333, 0.3802], ["Si", 0.5, 1.0, 0.3802], ["Si", 0.6667, 0.3333, 0.3802], ["Si", 0.8333, 0.6667, 0.3802], ["Si", 0.8333, 0.1667, 0.3802], ["C", 0.1667, 0.6667, 0.3664], ["C", 0.3333, 0.0, 0.3664], ["C", 0.1667, 0.1667, 0.3664], ["C", 0.3333, 0.5, 0.3664], ["C", 0.5, 0.8333, 0.3664], ["C", 0.5, 0.3333, 0.3664], ["C", 0.6667, 0.6667, 0.3664], ["C", 0.8333, 0.0, 0.3664], ["C", 0.6667, 0.1667, 0.3664], ["C", 0.8333, 0.5, 0.3664], ["C", 0.0, 0.8333, 0.3664], ["C", 0.0, 0.3333, 0.3664], ["H", 0.1667, 0.6667, 0.3429], ["H", 0.3333, 0.0, 0.3429], ["H", 0.1667, 0.1667, 0.3429], ["H", 0.3333, 0.5, 0.3429], ["H", 0.5, 0.8333, 0.3429], ["H", 0.5, 0.3333, 0.3429], ["H", 0.6667, 0.6667, 0.3429], ["H", 0.8333, 0.0, 0.3429], ["H", 0.6667, 0.1667, 0.3429], ["H", 0.8333, 0.5, 0.3429], ["H", 0.0, 0.8333, 0.3429], ["H", 0.0, 0.3333, 0.3429], ["Si", 0.0027, 0.4996, 0.9996], ["Si", 0.1683, 0.8307, 1.0], ["Si", 0.9992, 0.9953, 0.0012], ["Si", 0.1703, 0.3326, 0.0006], ["Si", 0.3356, 0.6638, 0.0004], ["Si", 0.3343, 0.1647, 0.9991], ["Si", 0.503, 0.5006, 0.0006], ["Si", 0.6696, 0.8352, 0.9989], ["Si", 0.5054, 0.0007, 0.9992], ["Si", 0.6664, 0.334, 0.9987], ["Si", 0.8341, 0.6647, 0.0002], ["Si", 0.8381, 0.1698, 0.0014], ["C", 0.1697, 0.666, 0.0139], ["C", 0.3363, 0.9995, 0.0127], ["C", 0.1677, 0.1641, 0.0135], ["C", 0.3358, 0.4989, 0.0144], ["C", 0.5019, 0.8329, 0.013], ["C", 0.4998, 0.3318, 0.0134], ["C", 0.6689, 0.6684, 0.0135], ["C", 0.8347, 0.9999, 0.0141], ["C", 0.6689, 0.1687, 0.0135], ["C", 0.8337, 0.4978, 0.0132], ["C", 0.0015, 0.8303, 0.0142], ["C", 0.0046, 0.3347, 0.014], ["Si", 0.1672, 0.6666, 0.0552], ["Si", 0.334, 1.0, 0.0548], ["Si", 0.1671, 0.1663, 0.0552], ["Si", 0.3337, 0.4998, 0.0555], ["Si", 0.5004, 0.8334, 0.0549], ["Si", 0.4999, 0.3328, 0.055], ["Si", 0.6671, 0.6673, 0.0551], ["Si", 0.8332, 0.9997, 0.0554], ["Si", 0.6668, 0.1673, 0.0551], ["Si", 0.8331, 0.4993, 0.0549], ["Si", 0.0002, 0.8325, 0.0554], ["Si", 0.001, 0.3338, 0.0553], ["C", 0.1667, 0.5, 0.0689], ["C", 0.3333, 0.8333, 0.0689], ["C", 0.1667, 1.0, 0.0689], ["C", 0.3333, 0.3333, 0.0689], ["C", 0.5, 0.6667, 0.0689], ["C", 0.5, 0.1667, 0.0689], ["C", 0.6667, 0.5, 0.0689], ["C", 0.8333, 0.8333, 0.0689], ["C", 0.6667, 1.0, 0.0689], ["C", 0.8333, 0.3333, 0.0689], ["C", 0.0, 0.6667, 0.0689], ["C", 0.0, 0.1667, 0.0689], ["Si", 0.1667, 0.5, 0.1105], ["Si", 0.3333, 0.8333, 0.1105], ["Si", 0.1667, 1.0, 0.1105], ["Si", 0.3333, 0.3333, 0.1105], ["Si", 0.5, 0.6667, 0.1105], ["Si", 0.5, 0.1667, 0.1105], ["Si", 0.6667, 0.5, 0.1105], ["Si", 0.8333, 0.8333, 0.1105], ["Si", 0.6667, 1.0, 0.1105], ["Si", 0.8333, 0.3333, 0.1105], ["Si", 0.0, 0.6667, 0.1105], ["Si", 0.0, 0.1667, 0.1105], ["C", 0.1667, 0.6667, 0.1243], ["C", 0.3333, 0.0, 0.1243], ["C", 0.1667, 0.1667, 0.1243], ["C", 0.3333, 0.5, 0.1243], ["C", 0.5, 0.8333, 0.1243], ["C", 0.5, 0.3333, 0.1243], ["C", 0.6667, 0.6667, 0.1243], ["C", 0.8333, 0.0, 0.1243], ["C", 0.6667, 0.1667, 0.1243], ["C", 0.8333, 0.5, 0.1243], ["C", 0.0, 0.8333, 0.1243], ["C", 0.0, 0.3333, 0.1243], ["Si", 0.1667, 0.6667, 0.1657], ["Si", 0.3333, 0.0, 0.1657], ["Si", 0.1667, 0.1667, 0.1657], ["Si", 0.3333, 0.5, 0.1657], ["Si", 0.5, 0.8333, 0.1657], ["Si", 0.5, 0.3333, 0.1657], ["Si", 0.6667, 0.6667, 0.1657], ["Si", 0.8333, 0.0, 0.1657], ["Si", 0.6667, 0.1667, 0.1657], ["Si", 0.8333, 0.5, 0.1657], ["Si", 0.0, 0.8333, 0.1657], ["Si", 0.0, 0.3333, 0.1657], ["C", 1.0, 0.5, 0.1794], ["C", 0.1667, 0.8333, 0.1794], ["C", 0.0, 0.0, 0.1794], ["C", 0.1667, 0.3333, 0.1794], ["C", 0.3333, 0.6667, 0.1794], ["C", 0.3333, 0.1667, 0.1794], ["C", 0.5, 0.5, 0.1794], ["C", 0.6667, 0.8333, 0.1794], ["C", 0.5, 1.0, 0.1794], ["C", 0.6667, 0.3333, 0.1794], ["C", 0.8333, 0.6667, 0.1794], ["C", 0.8333, 0.1667, 0.1794], ["Si", 1.0, 0.5, 0.2209], ["Si", 0.1667, 0.8333, 0.2209], ["Si", 0.0, 0.0, 0.2209], ["Si", 0.1667, 0.3333, 0.2209], ["Si", 0.3333, 0.6667, 0.2209], ["Si", 0.3333, 0.1667, 0.2209], ["Si", 0.5, 0.5, 0.2209], ["Si", 0.6667, 0.8333, 0.2209], ["Si", 0.5, 1.0, 0.2209], ["Si", 0.6667, 0.3333, 0.2209], ["Si", 0.8333, 0.6667, 0.2209], ["Si", 0.8333, 0.1667, 0.2209], ["C", 0.1667, 0.6667, 0.2348], ["C", 0.3333, 0.0, 0.2348], ["C", 0.1667, 0.1667, 0.2348], ["C", 0.3333, 0.5, 0.2348], ["C", 0.5, 0.8333, 0.2348], ["C", 0.5, 0.3333, 0.2348], ["C", 0.6667, 0.6667, 0.2348], ["C", 0.8333, 0.0, 0.2348], ["C", 0.6667, 0.1667, 0.2348], ["C", 0.8333, 0.5, 0.2348], ["C", 0.0, 0.8333, 0.2348], ["C", 0.0, 0.3333, 0.2348], ["H", 0.1667, 0.6667, 0.2583], ["H", 0.3333, 0.0, 0.2583], ["H", 0.1667, 0.1667, 0.2583], ["H", 0.3333, 0.5, 0.2583], ["H", 0.5, 0.8333, 0.2583], ["H", 0.5, 0.3333, 0.2583], ["H", 0.6667, 0.6667, 0.2583], ["H", 0.8333, 0.0, 0.2583], ["H", 0.6667, 0.1667, 0.2583], ["H", 0.8333, 0.5, 0.2583], ["H", 0.0, 0.8333, 0.2583], ["H", 0.0, 0.3333, 0.2583], ["O", 0.7922, 0.433, 0.8475], ["O", 0.1621, 0.2067, 0.689], ["O", 0.6994, 0.8448, 0.8585], ["Sc", 0.4486, 0.6122, 0.718], ["Hf", 0.9203, 0.6123, 0.877], ["Sc", 0.6283, 0.3638, 0.8154], ["O", 0.021, 0.0886, 0.7376], ["O", 0.3983, 0.197, 0.6976], ["Sc", 0.2547, 0.8221, 0.7184], ["O", 0.2798, 0.481, 0.6937], ["O", 0.4015, 0.2683, 0.8033], ["O", 0.8171, 0.8478, 0.7993], ["Sc", 0.1106, 0.3224, 0.7208], ["Hf", 0.686, 0.688, 0.8289], ["O", 0.2793, 0.4354, 0.7527], ["O", 0.3321, 0.6465, 0.9642], ["O", 0.4952, 0.002, 0.6381], ["Sc", 0.1882, 0.0763, 0.7183], ["O", 0.1823, 0.4685, 0.8123], ["O", 0.5064, 0.2517, 0.8986], ["O", 0.8261, 0.7197, 0.9075], ["O", 0.5106, 0.5266, 0.9096], ["O", 0.8371, 0.7465, 0.6943], ["O", 0.6756, 0.8517, 0.963], ["Sc", 0.3734, 0.3517, 0.6709], ["O", 0.1627, 0.3391, 0.6377], ["O", 0.2639, 0.3923, 0.8576], ["Hf", 0.7388, 0.0267, 0.937], ["Hf", 0.9929, 0.155, 0.6619], ["Sc", 0.7273, 0.5956, 0.7245], ["O", 0.6732, 0.3396, 0.6379], ["O", 0.9998, 0.0066, 0.6366], ["O", 0.6416, 0.706, 0.7443], ["Sc", 0.6851, 0.5354, 0.9324], ["O", 0.1857, 0.3306, 0.9645], ["O", 0.8439, 0.1743, 0.9656], ["Sc", 0.8943, 0.9029, 0.8801], ["Sc", 0.6125, 0.9634, 0.6716], ["Sc", 0.1642, 0.531, 0.6648], ["O", 0.5442, 0.472, 0.8446], ["O", 0.3323, 0.1578, 0.9622], ["O", 0.9989, 0.9836, 0.9653], ["Sc", 0.9808, 0.0448, 0.8087], ["Sc", 0.5705, 0.8001, 0.7737], ["Hf", 0.3418, 0.4884, 0.9363], ["O", 0.239, 0.2999, 0.9101], ["O", 0.2693, 0.9865, 0.746], ["O", 0.9938, 0.3321, 0.6847], ["O", 0.8302, 0.6619, 0.9643], ["O", 0.5723, 0.7797, 0.6924], ["O", 0.087, 0.9828, 0.9094], ["O", 0.3201, 0.6631, 0.6379], ["O", 0.0169, 0.0729, 0.8521], ["Sc", 0.8147, 0.9288, 0.7246], ["Sc", 0.7089, 0.1204, 0.7844], ["O", 0.4257, 0.9459, 0.6961], ["O", 0.7882, 0.3396, 0.7942], ["Sc", 0.0586, 0.2332, 0.8783], ["O", 0.6632, 0.8442, 0.6376], ["O", 0.3617, 0.7287, 0.7511], ["O", 0.7817, 0.4523, 0.9046], ["O", 0.0302, 0.4303, 0.7457], ["Sc", 0.4222, 0.3685, 0.8811], ["Sc", 0.1626, 0.6493, 0.9396], ["O", 0.114, 0.6572, 0.6917], ["Sc", 0.9553, 0.7468, 0.7918], ["Sc", 0.8772, 0.4745, 0.7588], ["Sc", 0.2546, 0.5948, 0.8646], ["Sc", 0.3411, 0.0217, 0.6629], ["O", 0.3905, 0.7911, 0.8599], ["O", 0.2423, 0.5623, 0.9094], ["O", 0.3383, 0.1837, 0.6384], ["O", 0.9152, 0.1961, 0.807], ["Sc", 0.5094, 0.164, 0.9381], ["Sc", 0.8108, 0.3205, 0.6636], ["O", 0.9891, 0.5045, 0.6385], ["O", 0.9084, 0.2845, 0.8667], ["O", 0.5477, 0.5148, 0.6964], ["O", 0.0654, 0.5733, 0.8551], ["Sc", 0.9972, 0.8138, 0.9362], ["O", 0.5014, 0.507, 0.6386], ["O", 0.0366, 0.5899, 0.7926], ["O", 0.8308, 0.1721, 0.637], ["O", 0.9147, 0.6783, 0.7508], ["O", 0.1617, 0.8193, 0.964], ["O", 0.4975, 0.6371, 0.8061], ["O", 0.5234, 0.0123, 0.9632], ["O", 0.6421, 0.1044, 0.9105], ["Sc", 0.5733, 0.9398, 0.848], ["O", 0.5797, 0.936, 0.8052], ["O", 0.1175, 0.9622, 0.7988], ["O", 0.8976, 0.0699, 0.9087], ["O", 0.5392, 0.1404, 0.7682], ["O", 0.8331, 0.6772, 0.6383], ["Hf", 0.1995, 0.55, 0.7716], ["O", 0.649, 0.3353, 0.9624], ["Sc", 0.0073, 0.745, 0.6685], ["Sc", 0.5519, 0.1814, 0.7214], ["Hf", 0.9554, 0.398, 0.8244], ["O", 0.012, 0.5041, 0.9643], ["O", 0.068, 0.705, 0.9094], ["Sc", 0.663, 0.6856, 0.6635], ["O", 0.8272, 0.0238, 0.6874], ["O", 0.5959, 0.1498, 0.8444], ["O", 0.6763, 0.1716, 0.6908], ["O", 0.1706, 0.8503, 0.6376], ["O", 0.8889, 0.7445, 0.8501], ["O", 0.7097, 0.3973, 0.7305], ["O", 0.7125, 0.9911, 0.7531], ["Hf", 0.7043, 0.2653, 0.8793], ["Sc", 0.3359, 0.071, 0.7854], ["O", 0.5066, 0.5049, 0.9646], ["Sc", 0.1496, 0.136, 0.9388], ["Sc", 0.358, 0.4266, 0.816], ["O", 0.1565, 0.9193, 0.6918], ["O", 0.7432, 0.5689, 0.8011]]}, "structure_after_r2scan": {"lattice_angstrom": [[9.228, 5.328, 0.0], [-9.228, 5.328, 0.0], [0.0, 0.0, 45.583]], "sites_fractional": [["Si", 0.9956, 0.5027, 0.6015], ["Si", 0.1656, 0.8364, 0.6012], ["Si", 0.9987, 0.0005, 0.6004], ["Si", 0.1654, 0.3361, 0.601], ["Si", 0.3299, 0.6675, 0.6023], ["Si", 0.3327, 0.172, 0.6016], ["Si", 0.4978, 0.5019, 0.6019], ["Si", 0.6636, 0.8365, 0.6014], ["Si", 0.4977, 0.001, 0.6015], ["Si", 0.6649, 0.3359, 0.6019], ["Si", 0.8311, 0.6688, 0.6018], ["Si", 0.83, 0.1681, 0.5998], ["C", 0.164, 0.6685, 0.5879], ["C", 0.3324, 0.0037, 0.588], ["C", 0.1656, 0.169, 0.5875], ["C", 0.3321, 0.5018, 0.5878], ["C", 0.4968, 0.8344, 0.5878], ["C", 0.4992, 0.3363, 0.5879], ["C", 0.6647, 0.6691, 0.5882], ["C", 0.8315, 0.0015, 0.5873], ["C", 0.6638, 0.1679, 0.5875], ["C", 0.8307, 0.5024, 0.5876], ["C", 0.9983, 0.834, 0.5875], ["C", 0.9981, 0.3361, 0.5876], ["Si", 0.166, 0.6668, 0.5464], ["Si", 0.3333, 0.0007, 0.5463], ["Si", 0.1668, 0.1672, 0.5461], ["Si", 0.3333, 0.5003, 0.5463], ["Si", 0.4992, 0.8333, 0.5463], ["Si", 0.4999, 0.3339, 0.5463], ["Si", 0.6662, 0.6668, 0.5464], ["Si", 0.8328, 0.0, 0.5459], ["Si", 0.6659, 0.1667, 0.5461], ["Si", 0.8329, 0.5005, 0.5463], ["Si", 0.9996, 0.833, 0.5461], ["Si", 0.9998, 0.334, 0.5461], ["C", 0.1667, 0.5, 0.5323], ["C", 0.3333, 0.8333, 0.5323], ["C", 0.1667, 1.0, 0.5323], ["C", 0.3333, 0.3333, 0.5323], ["C", 0.5, 0.6667, 0.5323], ["C", 0.5, 0.1667, 0.5323], ["C", 0.6667, 0.5, 0.5323], ["C", 0.8333, 0.8333, 0.5323], ["C", 0.6667, 1.0, 0.5323], ["C", 0.8333, 0.3333, 0.5323], ["C", 0.0, 0.6667, 0.5323], ["C", 0.0, 0.1667, 0.5323], ["Si", 0.1667, 0.5, 0.4907], ["Si", 0.3333, 0.8333, 0.4907], ["Si", 0.1667, 1.0, 0.4907], ["Si", 0.3333, 0.3333, 0.4907], ["Si", 0.5, 0.6667, 0.4907], ["Si", 0.5, 0.1667, 0.4907], ["Si", 0.6667, 0.5, 0.4907], ["Si", 0.8333, 0.8333, 0.4907], ["Si", 0.6667, 1.0, 0.4907], ["Si", 0.8333, 0.3333, 0.4907], ["Si", 0.0, 0.6667, 0.4907], ["Si", 0.0, 0.1667, 0.4907], ["C", 0.1667, 0.6667, 0.4769], ["C", 0.3333, 0.0, 0.4769], ["C", 0.1667, 0.1667, 0.4769], ["C", 0.3333, 0.5, 0.4769], ["C", 0.5, 0.8333, 0.4769], ["C", 0.5, 0.3333, 0.4769], ["C", 0.6667, 0.6667, 0.4769], ["C", 0.8333, 0.0, 0.4769], ["C", 0.6667, 0.1667, 0.4769], ["C", 0.8333, 0.5, 0.4769], ["C", 0.0, 0.8333, 0.4769], ["C", 0.0, 0.3333, 0.4769], ["Si", 0.1667, 0.6667, 0.4355], ["Si", 0.3333, 0.0, 0.4355], ["Si", 0.1667, 0.1667, 0.4355], ["Si", 0.3333, 0.5, 0.4355], ["Si", 0.5, 0.8333, 0.4355], ["Si", 0.5, 0.3333, 0.4355], ["Si", 0.6667, 0.6667, 0.4355], ["Si", 0.8333, 0.0, 0.4355], ["Si", 0.6667, 0.1667, 0.4355], ["Si", 0.8333, 0.5, 0.4355], ["Si", 0.0, 0.8333, 0.4355], ["Si", 0.0, 0.3333, 0.4355], ["C", 1.0, 0.5, 0.4218], ["C", 0.1667, 0.8333, 0.4218], ["C", 0.0, 0.0, 0.4218], ["C", 0.1667, 0.3333, 0.4218], ["C", 0.3333, 0.6667, 0.4218], ["C", 0.3333, 0.1667, 0.4218], ["C", 0.5, 0.5, 0.4218], ["C", 0.6667, 0.8333, 0.4218], ["C", 0.5, 1.0, 0.4218], ["C", 0.6667, 0.3333, 0.4218], ["C", 0.8333, 0.6667, 0.4218], ["C", 0.8333, 0.1667, 0.4218], ["Si", 1.0, 0.5, 0.3802], ["Si", 0.1667, 0.8333, 0.3802], ["Si", 0.0, 0.0, 0.3802], ["Si", 0.1667, 0.3333, 0.3802], ["Si", 0.3333, 0.6667, 0.3802], ["Si", 0.3333, 0.1667, 0.3802], ["Si", 0.5, 0.5, 0.3802], ["Si", 0.6667, 0.8333, 0.3802], ["Si", 0.5, 1.0, 0.3802], ["Si", 0.6667, 0.3333, 0.3802], ["Si", 0.8333, 0.6667, 0.3802], ["Si", 0.8333, 0.1667, 0.3802], ["C", 0.1667, 0.6667, 0.3664], ["C", 0.3333, 0.0, 0.3664], ["C", 0.1667, 0.1667, 0.3664], ["C", 0.3333, 0.5, 0.3664], ["C", 0.5, 0.8333, 0.3664], ["C", 0.5, 0.3333, 0.3664], ["C", 0.6667, 0.6667, 0.3664], ["C", 0.8333, 0.0, 0.3664], ["C", 0.6667, 0.1667, 0.3664], ["C", 0.8333, 0.5, 0.3664], ["C", 0.0, 0.8333, 0.3664], ["C", 0.0, 0.3333, 0.3664], ["H", 0.1667, 0.6667, 0.3429], ["H", 0.3333, 0.0, 0.3429], ["H", 0.1667, 0.1667, 0.3429], ["H", 0.3333, 0.5, 0.3429], ["H", 0.5, 0.8333, 0.3429], ["H", 0.5, 0.3333, 0.3429], ["H", 0.6667, 0.6667, 0.3429], ["H", 0.8333, 0.0, 0.3429], ["H", 0.6667, 0.1667, 0.3429], ["H", 0.8333, 0.5, 0.3429], ["H", 0.0, 0.8333, 0.3429], ["H", 0.0, 0.3333, 0.3429], ["Si", 0.0019, 0.4974, 0.9992], ["Si", 0.1679, 0.829, 0.9997], ["Si", 0.9984, 0.9933, 0.0009], ["Si", 0.1697, 0.3305, 0.0004], ["Si", 0.3351, 0.662, 0.0003], ["Si", 0.3344, 0.1626, 0.9992], ["Si", 0.5027, 0.4987, 0.0005], ["Si", 0.6686, 0.8326, 0.9988], ["Si", 0.5048, 0.9981, 0.9991], ["Si", 0.6659, 0.332, 0.9985], ["Si", 0.8334, 0.6627, 0.0001], ["Si", 0.8377, 0.1678, 0.0008], ["C", 0.1689, 0.6642, 0.0137], ["C", 0.336, 0.9974, 0.0126], ["C", 0.1675, 0.1622, 0.0133], ["C", 0.3355, 0.4971, 0.0142], ["C", 0.5013, 0.8308, 0.013], ["C", 0.4998, 0.3303, 0.0133], ["C", 0.6686, 0.6665, 0.0134], ["C", 0.8341, 0.9984, 0.0138], ["C", 0.6689, 0.1669, 0.0131], ["C", 0.8334, 0.4961, 0.0129], ["C", 0.0009, 0.8287, 0.0139], ["C", 0.0039, 0.3328, 0.0137], ["Si", 0.167, 0.6663, 0.0551], ["Si", 0.3339, 0.9995, 0.0547], ["Si", 0.167, 0.1659, 0.0551], ["Si", 0.3336, 0.4995, 0.0554], ["Si", 0.5002, 0.833, 0.0549], ["Si", 0.4998, 0.3325, 0.055], ["Si", 0.667, 0.6671, 0.055], ["Si", 0.8332, 0.9994, 0.0552], ["Si", 0.6669, 0.1671, 0.0549], ["Si", 0.8331, 0.4989, 0.0548], ["Si", 0.0, 0.8322, 0.0553], ["Si", 0.0008, 0.3335, 0.0552], ["C", 0.1667, 0.5, 0.0689], ["C", 0.3333, 0.8333, 0.0689], ["C", 0.1667, 1.0, 0.0689], ["C", 0.3333, 0.3333, 0.0689], ["C", 0.5, 0.6667, 0.0689], ["C", 0.5, 0.1667, 0.0689], ["C", 0.6667, 0.5, 0.0689], ["C", 0.8333, 0.8333, 0.0689], ["C", 0.6667, 1.0, 0.0689], ["C", 0.8333, 0.3333, 0.0689], ["C", 0.0, 0.6667, 0.0689], ["C", 0.0, 0.1667, 0.0689], ["Si", 0.1667, 0.5, 0.1105], ["Si", 0.3333, 0.8333, 0.1105], ["Si", 0.1667, 1.0, 0.1105], ["Si", 0.3333, 0.3333, 0.1105], ["Si", 0.5, 0.6667, 0.1105], ["Si", 0.5, 0.1667, 0.1105], ["Si", 0.6667, 0.5, 0.1105], ["Si", 0.8333, 0.8333, 0.1105], ["Si", 0.6667, 1.0, 0.1105], ["Si", 0.8333, 0.3333, 0.1105], ["Si", 0.0, 0.6667, 0.1105], ["Si", 0.0, 0.1667, 0.1105], ["C", 0.1667, 0.6667, 0.1243], ["C", 0.3333, 0.0, 0.1243], ["C", 0.1667, 0.1667, 0.1243], ["C", 0.3333, 0.5, 0.1243], ["C", 0.5, 0.8333, 0.1243], ["C", 0.5, 0.3333, 0.1243], ["C", 0.6667, 0.6667, 0.1243], ["C", 0.8333, 0.0, 0.1243], ["C", 0.6667, 0.1667, 0.1243], ["C", 0.8333, 0.5, 0.1243], ["C", 0.0, 0.8333, 0.1243], ["C", 0.0, 0.3333, 0.1243], ["Si", 0.1667, 0.6667, 0.1657], ["Si", 0.3333, 0.0, 0.1657], ["Si", 0.1667, 0.1667, 0.1657], ["Si", 0.3333, 0.5, 0.1657], ["Si", 0.5, 0.8333, 0.1657], ["Si", 0.5, 0.3333, 0.1657], ["Si", 0.6667, 0.6667, 0.1657], ["Si", 0.8333, 0.0, 0.1657], ["Si", 0.6667, 0.1667, 0.1657], ["Si", 0.8333, 0.5, 0.1657], ["Si", 0.0, 0.8333, 0.1657], ["Si", 0.0, 0.3333, 0.1657], ["C", 1.0, 0.5, 0.1794], ["C", 0.1667, 0.8333, 0.1794], ["C", 0.0, 0.0, 0.1794], ["C", 0.1667, 0.3333, 0.1794], ["C", 0.3333, 0.6667, 0.1794], ["C", 0.3333, 0.1667, 0.1794], ["C", 0.5, 0.5, 0.1794], ["C", 0.6667, 0.8333, 0.1794], ["C", 0.5, 1.0, 0.1794], ["C", 0.6667, 0.3333, 0.1794], ["C", 0.8333, 0.6667, 0.1794], ["C", 0.8333, 0.1667, 0.1794], ["Si", 1.0, 0.5, 0.2209], ["Si", 0.1667, 0.8333, 0.2209], ["Si", 0.0, 0.0, 0.2209], ["Si", 0.1667, 0.3333, 0.2209], ["Si", 0.3333, 0.6667, 0.2209], ["Si", 0.3333, 0.1667, 0.2209], ["Si", 0.5, 0.5, 0.2209], ["Si", 0.6667, 0.8333, 0.2209], ["Si", 0.5, 1.0, 0.2209], ["Si", 0.6667, 0.3333, 0.2209], ["Si", 0.8333, 0.6667, 0.2209], ["Si", 0.8333, 0.1667, 0.2209], ["C", 0.1667, 0.6667, 0.2348], ["C", 0.3333, 0.0, 0.2348], ["C", 0.1667, 0.1667, 0.2348], ["C", 0.3333, 0.5, 0.2348], ["C", 0.5, 0.8333, 0.2348], ["C", 0.5, 0.3333, 0.2348], ["C", 0.6667, 0.6667, 0.2348], ["C", 0.8333, 0.0, 0.2348], ["C", 0.6667, 0.1667, 0.2348], ["C", 0.8333, 0.5, 0.2348], ["C", 0.0, 0.8333, 0.2348], ["C", 0.0, 0.3333, 0.2348], ["H", 0.1667, 0.6667, 0.2583], ["H", 0.3333, 0.0, 0.2583], ["H", 0.1667, 0.1667, 0.2583], ["H", 0.3333, 0.5, 0.2583], ["H", 0.5, 0.8333, 0.2583], ["H", 0.5, 0.3333, 0.2583], ["H", 0.6667, 0.6667, 0.2583], ["H", 0.8333, 0.0, 0.2583], ["H", 0.6667, 0.1667, 0.2583], ["H", 0.8333, 0.5, 0.2583], ["H", 0.0, 0.8333, 0.2583], ["H", 0.0, 0.3333, 0.2583], ["O", 0.7887, 0.4264, 0.8473], ["O", 0.1591, 0.2022, 0.6885], ["O", 0.694, 0.835, 0.8578], ["Sc", 0.4433, 0.6054, 0.718], ["Hf", 0.9181, 0.6052, 0.8772], ["Sc", 0.6227, 0.3534, 0.8153], ["O", 0.014, 0.0822, 0.7364], ["O", 0.3947, 0.1917, 0.6971], ["Sc", 0.2491, 0.8168, 0.7183], ["O", 0.2757, 0.4755, 0.6933], ["O", 0.3958, 0.2608, 0.8021], ["O", 0.8093, 0.8368, 0.7992], ["Sc", 0.1051, 0.3158, 0.7205], ["Hf", 0.6797, 0.6769, 0.8289], ["O", 0.2742, 0.4282, 0.7522], ["O", 0.331, 0.6447, 0.964], ["O", 0.4927, 0.9994, 0.6378], ["Sc", 0.1847, 0.0722, 0.718], ["O", 0.1736, 0.4541, 0.8114], ["O", 0.5017, 0.2454, 0.8984], ["O", 0.8237, 0.7127, 0.9072], ["O", 0.5083, 0.5214, 0.9093], ["O", 0.8311, 0.7395, 0.6945], ["O", 0.6732, 0.846, 0.9627], ["Sc", 0.3696, 0.3471, 0.6703], ["O", 0.1597, 0.3346, 0.6375], ["O", 0.2581, 0.3855, 0.8576], ["Hf", 0.7315, 0.0201, 0.9374], ["Hf", 0.9894, 0.1508, 0.6615], ["Sc", 0.7208, 0.5869, 0.7247], ["O", 0.6717, 0.3358, 0.6374], ["O", 0.9983, 0.0046, 0.6363], ["O", 0.6353, 0.6976, 0.7443], ["Sc", 0.6827, 0.5296, 0.9329], ["O", 0.1852, 0.3272, 0.9642], ["O", 0.8429, 0.1704, 0.9647], ["Sc", 0.8873, 0.8937, 0.8802], ["Sc", 0.6065, 0.9564, 0.6713], ["Sc", 0.161, 0.5266, 0.6643], ["O", 0.5377, 0.4616, 0.8442], ["O", 0.3329, 0.1543, 0.9621], ["O", 0.9978, 0.9811, 0.9649], ["Sc", 0.9737, 0.0329, 0.809], ["Sc", 0.5646, 0.7915, 0.7738], ["Hf", 0.3409, 0.486, 0.9368], ["O", 0.2349, 0.2961, 0.9102], ["O", 0.2683, 0.9841, 0.7455], ["O", 0.9897, 0.3273, 0.6844], ["O", 0.8295, 0.6587, 0.964], ["O", 0.5677, 0.7733, 0.6923], ["O", 0.084, 0.9807, 0.9094], ["O", 0.3175, 0.6593, 0.6377], ["O", 0.0124, 0.064, 0.8522], ["Sc", 0.8073, 0.9199, 0.7237], ["Sc", 0.703, 0.1105, 0.7844], ["O", 0.4199, 0.9388, 0.6957], ["O", 0.7836, 0.3303, 0.7939], ["Sc", 0.05, 0.2215, 0.8789], ["O", 0.6599, 0.8395, 0.6374], ["O", 0.355, 0.7209, 0.7506], ["O", 0.7783, 0.4457, 0.9044], ["O", 0.0259, 0.4248, 0.7453], ["Sc", 0.4159, 0.3617, 0.8815], ["Sc", 0.1623, 0.6484, 0.9399], ["O", 0.1099, 0.6538, 0.6911], ["Sc", 0.9492, 0.7357, 0.7922], ["Sc", 0.8711, 0.4661, 0.7586], ["Sc", 0.2523, 0.588, 0.8654], ["Sc", 0.3377, 0.018, 0.6625], ["O", 0.3871, 0.7844, 0.8588], ["O", 0.2467, 0.5647, 0.9097], ["O", 0.3363, 0.1801, 0.6381], ["O", 0.9079, 0.1842, 0.8067], ["Sc", 0.5069, 0.1587, 0.9381], ["Sc", 0.8071, 0.3161, 0.6634], ["O", 0.9868, 0.4997, 0.638], ["O", 0.9007, 0.2726, 0.866], ["O", 0.5431, 0.5085, 0.6961], ["O", 0.062, 0.5629, 0.8553], ["Sc", 0.995, 0.8111, 0.9363], ["O", 0.4989, 0.5035, 0.6383], ["O", 0.0316, 0.5823, 0.7924], ["O", 0.8297, 0.1697, 0.6367], ["O", 0.9093, 0.6696, 0.7508], ["O", 0.1617, 0.8185, 0.9635], ["O", 0.4922, 0.6265, 0.8056], ["O", 0.5229, 0.0081, 0.9628], ["O", 0.6362, 0.0964, 0.9095], ["Sc", 0.5717, 0.9347, 0.8484], ["O", 0.576, 0.9279, 0.8056], ["O", 0.1104, 0.9524, 0.798], ["O", 0.8851, 0.058, 0.9076], ["O", 0.5337, 0.1322, 0.7685], ["O", 0.8307, 0.6754, 0.6381], ["Hf", 0.1942, 0.5416, 0.7715], ["O", 0.6478, 0.3309, 0.9619], ["Sc", 0.0046, 0.7431, 0.6682], ["Sc", 0.5457, 0.1718, 0.7212], ["Hf", 0.9498, 0.388, 0.8245], ["O", 0.0105, 0.5008, 0.9637], ["O", 0.0665, 0.7017, 0.9091], ["Sc", 0.6588, 0.6802, 0.6633], ["O", 0.8223, 0.0169, 0.6867], ["O", 0.5913, 0.1455, 0.8437], ["O", 0.6703, 0.1641, 0.6902], ["O", 0.1679, 0.8472, 0.6374], ["O", 0.8843, 0.7351, 0.8496], ["O", 0.7036, 0.3882, 0.7303], ["O", 0.7037, 0.9815, 0.7525], ["Hf", 0.6982, 0.2586, 0.8792], ["Sc", 0.3309, 0.0622, 0.7856], ["O", 0.5058, 0.502, 0.9644], ["Sc", 0.1519, 0.1333, 0.9393], ["Sc", 0.352, 0.4171, 0.8161], ["O", 0.1524, 0.9156, 0.6916], ["O", 0.7371, 0.5585, 0.8007]]}, "definitions": "The barrier for holes is the channel's valence edge less the insulator's, and that for electrons is the insulator's conduction edge less the channel's. By our own rule, the glass's valence edge passes over one filled level for every 20 anions, which in oxides usually puts it 0.2 to 0.7 eV under the highest, and with nitrogen can put it further. Its conduction edge passes over up to as many empty levels that are spread over fewer than ten atoms.", "run_times": ["r²SCAN and HSE06 on the channel's crystal (8 atoms): 8 s on 16 vCPUs (Intel Xeon).", "melt, quench and vibrations of the glass with PET-MAD, 6 runs (104 atoms): 899 to 1,171 s each on 4 vCPUs (Intel Xeon).", "r²SCAN relaxation of the glass in the DFT code, 6 runs (104 atoms): 169 to 584 s each on 16 vCPUs (AMD EPYC, Intel Xeon).", "levels of the glass in the DFT code, once with HSE06 and twice with dielectric-dependent PBE0, 6 runs (104 atoms): 291 to 599 s each on 16 vCPUs (AMD EPYC, Intel Xeon).", "melt and quench of the insulator on the channel with PET-MAD, 10 runs (284 atoms): 806 to 1,730 s each on 16 vCPUs (AMD EPYC, Intel Xeon).", "r²SCAN relaxation of the stack in the DFT code, 10 runs (380 atoms): 198 to 506 s each on 16 vCPUs (AMD EPYC, Intel Xeon)."]}